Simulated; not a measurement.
{"conductor": "NiSi (MnP type)", "space_group": "Pnma (62)", "shape": "a free-standing (001) film with both faces ending in Si that, as cut, lies 0.59 Å above the next layer, of Ni", "atoms_in_the_bare_cut's_repeat": "Ni8Si8", "cover_on_the_upper_face": "O", "nominal_thickness_nm_at_r²SCAN's_lattice": 1.11, "series": ["The (001) films of NiSi (MnP type) with both faces ending in Si that, as cut, lies 0.59 Å above the next layer, of Ni, with O on the upper face", "Covers on the 1.11 nm (001) film of NiSi (MnP type) with both faces ending in Si that, as cut, lies 0.59 Å above the next layer, of Ni"], "about": "The ballistic conductance counts the channels that are open along the current, with the atoms at rest. It's the most that this perfect periodic structure could pass, with ideal contacts, and isn't a resistivity: a real line conducts far less once it's longer than a mean free path, and roughness can scatter its surface's states most.", "method": "Plane-wave PAW DFT in VASP, in r²SCAN, PBEsol and RPBE, at 450 eV, with the datasets O, Si and Ni, about 13 Å of vacuum and no dipole correction. The structure is r²SCAN's, and in PBEsol and RPBE it's scaled evenly to that method's own bulk volume, without being relaxed again. The self-consistent run, which gives the work function, has a Gaussian smearing of 0.06 eV, and k-points that span 60 Å or more. In its fixed potential we took the bands and their slopes at 126 k-points in r²SCAN. Our own script then continued each level linearly across its cell of that mesh, found the chemical potential at 300 K, and averaged the number of open channels over the electrons' energies. The bulk's values are calculated likewise, along the same direction. The nominal thickness is that of a layer that holds the conductor's atoms at the bulk's mean volume for an atom. The adsorption energy is over the bare film and half of a molecule of O2, at 0 K and with no zero-point energy, so a negative one binds. 1 fΩ m² is 10⁻¹⁵ Ω m², and one quantum is 77.5 µS.", "structure_found_by": "It's a flat cut through the crystal. It keeps r²SCAN's bulk lattice along its plane, in the shortest repeat. PBEsol relaxed all its atoms, both as cut and from a shaken start with no symmetry. The shaken one ended no lower, to within 6 meV, so r²SCAN then relaxed the other. Longer repeats and other packings weren't searched, so it needn't be the lowest form, and a real film might reconstruct or break up. One O atom in each repeat was then set on the upper face at 6 places in turn, and the whole film was shaken and relaxed in PBEsol. Those ended up to 0.62 eV apart, and r²SCAN relaxed the lowest, in any symmetry that it nearly had and that cost it no energy. Other coverages, other orders and starts beneath the face weren't tried. The cover has one atom in each repeat of the bare film, or 5.9 per nm². It's perfectly ordered, so it changes the bands but scatters nothing. Its atoms lie 3.3 Å apart, in rows that are 5.1 Å apart and run at 0° to [010] and 90° to [100]. r²SCAN's relaxation has 0.1 eV of smearing, and k-points that span 40 Å or more. With those it also tried a start with parallel moments and one with mixed signs. No moment of 0.1 μB stayed that lowers the cell by 3 meV, so the final runs start with no spin.", "tests": "Our sums gave free electrons' exact conductance within 1% in one, two and three dimensions, but they can miscount at a node or a small gap, usually upwards, unless the mesh there is very fine. Several metals' bulk conductances are within about 1% of those that a second code, our DFT code, gave by another method, and CoSi's and CuAl2's within 3%. A finer mesh moved most tested bulks' by at most about 1%. In seven films, of Cu, Ru, Mo, NiAl, MoP, CoSi and NbAs, a cutoff of 600 eV, 5 Å more vacuum, denser k-points or a finer mesh for the bands moved r²SCAN's conductance by at most 1.1%, its excess energy by 0.4% and its work function by 0.03 eV (0.7%). ", "lab_check": "The conductance hasn't been checked against measurements. The work functions missed our check, on 24 clean faces of ten elements, in films of 1.5 nm or more, against Derry, Kern and Worth's recommended values (as arXiv:1902.07811 quotes them). On average r²SCAN's were 0.28 eV (5.9%) off, PBEsol's 0.20 eV (4.2%) and RPBE's 0.41 eV (8.7%), mostly too low, where our mark was 5%. Their changes between faces were 38 to 43% off, against a mark of 35%, though about 89% had the right sign.", "results": {"r²SCAN": {"ballistic_conductance_along": {"[010]": {"in_quanta_of_2e2_over_h_per_nm_of_width": 5.72, "per_area_of_the_cross_section_per_fOhm_m2": 0.398, "the_bulk's_per_fOhm_m2": 0.566, "over_the_bulk's": 0.702, "over_the_bare_film's": 0.761, "quanta_with_the_chemical_potential_shifted_by_eV": {"-0.2": 6.01, "-0.1": 5.79, "+0.1": 5.91, "+0.2": 5.71}, "conductivity_over_the_bulk's_if_all_states_had_one_lifetime": 0.603}, "[100]": {"in_quanta_of_2e2_over_h_per_nm_of_width": 7.06, "per_area_of_the_cross_section_per_fOhm_m2": 0.491, "the_bulk's_per_fOhm_m2": 0.647, "over_the_bulk's": 0.759, "over_the_bare_film's": 1.08, "quanta_with_the_chemical_potential_shifted_by_eV": {"-0.2": 6.42, "-0.1": 7.07, "+0.1": 6.75, "+0.2": 7.32}, "conductivity_over_the_bulk's_if_all_states_had_one_lifetime": 0.497}}, "density_of_states_at_the_chemical_potential_per_eV_and_atom_of_the_conductor": 0.314, "the_bulk's_density_of_states": 0.248, "mean_of_the_two_faces'_work_functions_eV": 4.98, "adsorption_energy_eV_per_atom": -3.12}, "PBEsol": {"lengths_scaled_by": 0.9976, "ballistic_conductance_along": {"[010]": {"in_quanta_of_2e2_over_h_per_nm_of_width": 5.84, "per_area_of_the_cross_section_per_fOhm_m2": 0.407, "the_bulk's_per_fOhm_m2": 0.577, "over_the_bulk's": 0.705, "over_the_bare_film's": 0.77, "quanta_with_the_chemical_potential_shifted_by_eV": {"-0.2": 6.17, "-0.1": 5.78, "+0.1": 6.09, "+0.2": 5.85}, "conductivity_over_the_bulk's_if_all_states_had_one_lifetime": 0.593}, "[100]": {"in_quanta_of_2e2_over_h_per_nm_of_width": 7.08, "per_area_of_the_cross_section_per_fOhm_m2": 0.494, "the_bulk's_per_fOhm_m2": 0.654, "over_the_bulk's": 0.755, "over_the_bare_film's": 1.11, "quanta_with_the_chemical_potential_shifted_by_eV": {"-0.2": 6.33, "-0.1": 7.06, "+0.1": 6.77, "+0.2": 7.3}, "conductivity_over_the_bulk's_if_all_states_had_one_lifetime": 0.488}}, "density_of_states_at_the_chemical_potential_per_eV_and_atom_of_the_conductor": 0.335, "the_bulk's_density_of_states": 0.258, "mean_of_the_two_faces'_work_functions_eV": 4.96, "adsorption_energy_eV_per_atom": -2.99}, "RPBE": {"lengths_scaled_by": 1.0158, "ballistic_conductance_along": {"[010]": {"in_quanta_of_2e2_over_h_per_nm_of_width": 5.78, "per_area_of_the_cross_section_per_fOhm_m2": 0.395, "the_bulk's_per_fOhm_m2": 0.563, "over_the_bulk's": 0.702, "over_the_bare_film's": 0.755, "quanta_with_the_chemical_potential_shifted_by_eV": {"-0.2": 6.19, "-0.1": 5.65, "+0.1": 6.06, "+0.2": 5.89}, "conductivity_over_the_bulk's_if_all_states_had_one_lifetime": 0.578}, "[100]": {"in_quanta_of_2e2_over_h_per_nm_of_width": 6.87, "per_area_of_the_cross_section_per_fOhm_m2": 0.47, "the_bulk's_per_fOhm_m2": 0.637, "over_the_bulk's": 0.738, "over_the_bare_film's": 1.13, "quanta_with_the_chemical_potential_shifted_by_eV": {"-0.2": 6.17, "-0.1": 6.9, "+0.1": 6.54, "+0.2": 7.01}, "conductivity_over_the_bulk's_if_all_states_had_one_lifetime": 0.463}}, "density_of_states_at_the_chemical_potential_per_eV_and_atom_of_the_conductor": 0.362, "the_bulk's_density_of_states": 0.276, "mean_of_the_two_faces'_work_functions_eV": 4.86, "adsorption_energy_eV_per_atom": -2.65}}, "agreement_on_the_conductance_per_area": {"[010]": {"range_across_methods_as_percent_of_their_mean": 3, "it_is": "below the bulk's in every method"}, "[100]": {"range_across_methods_as_percent_of_their_mean": 5, "it_is": "below the bulk's in every method"}}, "inside_the_film": {"about": "In r²SCAN. The shares of the conductance along [010] weigh each state by its projections on the atoms' spheres, which favour d orbitals.", "layers": 16, "spacings_of_the_top_layers_in_the_bulk_and_here_A": [[0.588, 0.577], [0.681, 0.604], [0.588, 0.604]], "the_cover": {"atoms_per_nm2": 5.9, "height_over_the_conductor's_highest_atom_A": 0.76, "bonds_within_1.25_times_its_shortest_A": {"Si": [1.6]}, "percent_of_the_conductance": 1.2}, "percent_of_the_conductance_by_layer_from_the_top": [["Si", 1.3], ["Ni", 7.6], ["Ni", 7.2], ["Si", 1.5], ["Si", 2.2], ["Ni", 9.7], ["Ni", 9.0], ["Si", 2.4], ["Si", 2.6], ["Ni", 9.4], ["Ni", 10.5], ["Si", 2.3], ["Si", 2.6], ["Ni", 10.7], ["Ni", 14.8], ["Si", 5.0]]}, "structure_in_r²SCAN": {"repeat_A": [[3.3378, 0.0, 0.0], [0.0, 5.1166, 0.0]], "currents'_directions": {"[010]": [1.0, 0.0, 0.0], "[100]": [0.0, -1.0, 0.0]}, "atoms_A": [["Si", 4.136, -0.878, 7.7], ["Ni", 2.467, -2.36, 8.128], ["Ni", 2.467, 0.143, 8.767], ["Si", 4.136, -3.4, 9.261], ["Si", 2.467, -1.538, 10.271], ["Ni", 4.136, 0.054, 10.841], ["Ni", 4.136, -2.518, 11.512], ["Si", 2.467, -4.117, 12.106], ["Si", 4.136, -0.838, 13.026], ["Ni", 2.467, -2.441, 13.638], ["Ni", 2.467, 0.127, 14.292], ["Si", 4.136, -3.39, 14.927], ["Si", 2.467, -1.54, 15.828], ["Ni", 4.136, 0.037, 16.432], ["Ni", 4.136, -2.47, 17.036], ["Si", 2.467, -4.285, 17.613], ["O", 2.467, 2.247, 18.368]]}, "run_times": ["r²SCAN relaxation of a bulk crystal, in VASP, 2 runs (8 atoms): 88 to 351 s each on 16 vCPUs (AMD EPYC).", "r²SCAN bands of a bulk crystal, in VASP (8 atoms): 718 s on 32 vCPUs (AMD EPYC).", "PBEsol relaxation of a bulk crystal, in VASP, which ended unfinished (8 atoms): 273 s on 16 vCPUs (AMD EPYC).", "PBEsol relaxation of a bulk crystal, in VASP (8 atoms): 122 s on 16 vCPUs (AMD EPYC).", "PBEsol bands of a bulk crystal, in VASP (8 atoms): 364 s on 32 vCPUs (AMD EPYC).", "RPBE relaxation of a bulk crystal, in VASP, which ended unfinished (8 atoms): 314 s on 16 vCPUs (AMD EPYC).", "RPBE relaxation of a bulk crystal, in VASP (8 atoms): 87 s on 16 vCPUs (AMD EPYC).", "RPBE bands of a bulk crystal, in VASP (8 atoms): 421 s on 32 vCPUs (AMD EPYC).", "PBEsol relaxation of a film, in VASP, 9 runs (16 to 17 atoms): 128 to 3,534 s each on 16 vCPUs (AMD EPYC, Intel Xeon).", "r²SCAN relaxation of a film, in VASP, 2 runs (16 to 17 atoms): 546 to 1,439 s each on 16 vCPUs (AMD EPYC, Intel Xeon).", "r²SCAN single point of a film, in VASP, 5 runs (16 to 17 atoms): 432 to 1,023 s each on 16 vCPUs (AMD EPYC, Intel Xeon).", "r²SCAN bands of a film, in VASP, 2 runs (16 to 17 atoms): 1,664 to 2,659 s each on 16 vCPUs (AMD EPYC).", "r²SCAN single point of a bulk crystal, in VASP (8 atoms): 356 s on 16 vCPUs (Intel Xeon).", "PBEsol bands of a film, in VASP, 2 runs (16 to 17 atoms): 540 to 711 s each on 16 vCPUs (AMD EPYC, Intel Xeon).", "PBEsol single point of a bulk crystal, in VASP (8 atoms): 287 s on 16 vCPUs (Intel Xeon).", "RPBE bands of a film, in VASP, 2 runs (16 to 17 atoms): 882 to 913 s each on 16 vCPUs (AMD EPYC).", "RPBE single point of a bulk crystal, in VASP (8 atoms): 151 s on 16 vCPUs (AMD EPYC).", "PBEsol relaxation of a film, in VASP, which ended unfinished, 2 runs (17 atoms): 2,176 to 2,442 s each on 16 vCPUs (AMD EPYC).", "r²SCAN relaxation of a molecule, in VASP, 2 runs (2 atoms): 24 to 63 s each on 16 vCPUs (AMD EPYC).", "r²SCAN single point of a molecule, in VASP (2 atoms): 34 s on 16 vCPUs (AMD EPYC).", "PBEsol single point of a film, in VASP (16 atoms): 178 s on 16 vCPUs (AMD EPYC).", "PBEsol relaxation of a molecule, in VASP, 2 runs (2 atoms): 14 to 30 s each on 16 vCPUs (AMD EPYC).", "PBEsol single point of a molecule, in VASP (2 atoms): 14 s on 16 vCPUs (AMD EPYC).", "RPBE single point of a film, in VASP (16 atoms): 309 s on 16 vCPUs (AMD EPYC).", "RPBE relaxation of a molecule, in VASP, 2 runs (2 atoms): 17 to 28 s each on 16 vCPUs (AMD EPYC).", "RPBE single point of a molecule, in VASP (2 atoms): 13 s on 16 vCPUs (AMD EPYC)."]}